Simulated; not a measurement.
{"formula": "YRh2In2", "space_group": "P2_1/m", "property": "optical response and colour of a metal", "method": {"name": "r²SCAN", "program": "dft", "known_error": "In our tests on 21 metals, its reflectance near 633 nm missed the measured one by 4 percentage points in the median, but by 19 to 28 in copper, TiN and AuAl₂, and in an earlier test by 38 in VN."}, "notes": ["The spectrum is that of independent particles, without local fields or spin–orbit coupling. The free electrons' damping isn't calculated, but taken as 0.1 eV. The transitions between bands are smeared by 0.1 eV, and their lifetimes, which would smooth peaks and dips, are left out.", "A reflectance is a flat surface's at normal incidence, and the colour is that of its mirror reflection in daylight. They and ε are means over polarisations. The film is free-standing and has that mean ε, and the sunlight is AM1.5G. The sphere is far smaller than the wavelength, and a value for a range is a mean over photon energy.", "The lowest plasmon is taken as the first energy at which ε₁ rises through zero with an ε₂ under 2, or under 5 if that zero is sharp. The strongest peak of energy loss can lie far higher. Over 8 eV ε₁ often grazes zero, so the plasmon can be many eV wide, and another zero could have counted. Its energy hasn't been tested against measurement."], "structure": {"cell": {"a": 5.193, "b": 4.615, "c": 8.873, "beta": 105.28}, "sites": [["Y", "2e", 0.1902, 0.25, 0.2682], ["Rh", "2e", 0.1113, 0.25, 0.9091], ["Rh", "2e", 0.7006, 0.25, 0.529], ["In", "2e", 0.2481, 0.25, 0.6362], ["In", "2e", 0.6489, 0.25, 0.9732]], "relaxed_in": "r²SCAN", "starting_structure": "a calculated one from the Alexandria database"}, "values": {"unscreened_plasma_energy_of_free_electrons_eV": 3.57, "least_unscreened_plasma_energy_over_polarisations_eV": 2.71, "polarisation_of_plasmon_and_onset": "in the direction in which the crystal conducts best", "lowest_plasmon_eV": 11.97, "interband_onset_eV": null, "reflectance_percent": {"450 nm": 45, "550 nm": 50, "633 nm": 53, "650 nm": 54}, "permittivity_at_633_nm": {"ε1": -2.4, "ε2": 16}, "interband_ε2": {"0.5 eV": 67, "0.75 eV": 44, "1 eV": 26, "1.25 eV": 19, "1.5 eV": 22, "2 eV": 16, "3 eV": 10, "5 eV": 7.8}, "plasmonic_quality_−ε1/ε2_at_633_nm": 0.14, "colour_CIELAB": {"L*": 76, "a*": 1, "b*": 5, "C*": 5}, "sunlight_absorbed_by_an_opaque_piece_percent": 44, "daylight_through_a_10_nm_film_percent": 31, "width_of_hyperbolic_range_eV": 0.0, "absorption_of_a_small_sphere_in_water_um2_per_um3": {"400 to 700 nm": 19, "700 to 1350 nm": 6.4}, "mean_interband_ε2_from_800_to_2500_nm": 33}, "ground_state": {"method": "r²SCAN", "program": "dft", "energy_above_hull_meV_per_atom": 95, "magnetic_order": "none"}, "notes_on_the_results": {"notes": ["The free electrons' plasma energy is 3.57 eV (4.0 at 3° from a, 3.8 along b and 2.7 nearly perpendicular to the ab plane). The plasmon is given for light polarised in the direction in which the crystal conducts best. With the transitions between bands, the lowest plasmon lies at 11.97 eV, where that polarisation's ε₁ rises through zero and ε₂, with the free electrons' part, is 1.2.", "For light polarised in the direction in which the crystal conducts best, the ε₂ of the transitions between bands is already over 1 at 0.3 eV, the lowest energy that is looked at, so no onset is given. A clear window, in which it stays under 1 just above the plasmon, is looked for only where the plasmon lies under 5 eV.", "At 633 nm, by axis, ε is −6.6 + 19i at 8° from a, −2.0 + 14i along b and 1.5 + 16i nearly perpendicular to the ab plane. Depending on the polarisation, the reflectance runs from 49 to 61%, a contrast of 12 points.", "The absorption of a small sphere of it in water has no strong, clear peak between 0.5 and 5 eV, but rises to 63 μm² per μm³ by 5 eV. The sphere's plasmon needs ε₁ near −3.5 and a small ε₂.", "From 1.19 eV to 5.04 eV, ε₁ is negative for one polarisation and positive for another, and that is the widest of several such stretches. But to count as hyperbolic it has to be larger in size than ε₂ in both, and no such range is 0.05 eV wide. Within that stretch it comes nearest at 2.52 eV, where ε is −4.0 + 11i nearly perpendicular to the bc plane and 3.5 + 12i along b."]}, "run_times": {"this_property": ["r²SCAN single point with independent-particle optics (10 atoms, 280 k-points, 140-point k-mesh for the optics, 162 bands, k·p interpolation between the k-points): 1.8 min on 4 vCPUs (AMD EPYC)."]}}